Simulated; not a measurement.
{"formula": "V4Cr3Ru", "space_group": "Pmmm", "property": "magnetic moments under pressure", "method": {"name": "r²SCAN, from cells of slightly less and more volume with the shape and atoms relaxed, at 0 K", "program": "dft", "known_error": "In our tests of r²SCAN on three strongly magnetic metals, the net moment's fall with pressure was within 12% of the measured one in two of them, but three times too small in YFe₂, and in 29 crystals whose d ln m/d ln V was 1 or more, another meta-GGA found no magnetic order in half, and typically differed by a factor of two in the rest."}, "notes": ["r²SCAN can give V, Cr or Mn moments that are too large, or that the real metal lacks, and may then make it far too soft. In one test, on ten metals in which a third or more of the atoms were of those elements and had at least 1 μB, three bulk moduli were 24 to 43% below the measured ones, and the rest within 18%.", "The remaining notes are on the crystal's structure and ground state.", "r²SCAN puts the magnetic metals Cr, Fe and Co too low in energy beside many of their compounds, so one that has been made can seem unstable, most of all where that element is among its competing phases.", "r²SCAN can give a metal moments that are too large, or that the real one lacks, and can choose the wrong order."], "values": {"log_moment_slope_with_log_volume": 4.79, "hydrostatic_bulk_modulus_GPa": 156}, "structure": {"cell": {"a": 2.954, "b": 4.201, "c": 8.303}, "sites": [["V", "1a", 0, 0, 0], ["V", "1c", 0, 0, 0.5], ["V", "2r", 0, 0.5, 0.2456], ["Cr", "1f", 0.5, 0.5, 0], ["Cr", "2s", 0.5, 0, 0.2494], ["Ru", "1h", 0.5, 0.5, 0.5]], "relaxed_in": "r²SCAN", "starting_structure": "a calculated one from the Alexandria database"}, "ground_state": {"method": "r²SCAN", "program": "dft", "energy_above_hull_meV_per_atom": 41, "magnetic_order": "ferrimagnetic"}, "notes_on_the_results": {"notes": ["With 2% less and more volume (steps of 0.02 in ln V), and the shape and atoms relaxed, in the same magnetic order, the pressure changes by +3.31 and −2.94 GPa, which is a bulk modulus of 156 GPa. Each 1% of volume changes a by 0.33%, b by 0.31% and c by 0.36%.", "The integral of the spin density's size, which is 1.26 μB per atom, changes by −9.69% when squeezed and by +9.49% when stretched, so d ln m/d ln V is 4.79. The net moment changes by +0.007 and −0.018 μB per formula unit."]}, "run_times": {"this_property": ["r²SCAN relaxation in a fixed cell, 8 runs (8 atoms, 840 k-points, spin-polarised): from 17 s (3 steps) to 33 s (4 steps) on 16 vCPUs, summing to 3.2 min."]}}